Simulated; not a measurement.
{"material": "amorphous Ge₂₅Sb₉Se₆₁Te₅", "family": "selector and phase-change alloys", "design": {"base": "Se", "second": "Ge", "second_percent": 25, "third": "Sb", "third_percent": 9, "fourth": "Te", "fourth_percent": 5}, "nominal_atomic_percent": {"Ge": 25.0, "Sb": 9.0, "Se": 61.0, "Te": 5.0}, "method": "A learned potential (a NEP) cooled 6 melts of about 100 atoms (starting temperature 1200 K) at 0.7 K/ps, under 0.3 GPa, and another, PET-MAD, annealed them. r²SCAN+rVV10 then relaxed each glass's atoms and volume at 0 K. The melts were cooled under a load, which was chosen to bring six trial glasses near their measured densities. So fast a quench leaves more disorder than a real glass has, and the composition may really crystallise or unmix. VASP then calculated the cells in r²SCAN+rVV10 at one k-point, without spin. A cell counts as relaxed if no force is over 0.15 eV/Å. A learned potential proposes how the ions follow a strain or a field, and directions in which it slides are pinned. That can leave one cell's modulus a fifth too high. The moduli are Voigt's averages, an upper bound. Neighbours are counted within 0.4 Å of the sum of their covalent radii but not across four-membered rings, and their means are over the atoms. The mean bond length averages each kind of bond's median. The formation energy is from the elements' crystals and molecules, whose runs had their own cutoff and k-meshes, with no correction. The electrons' responses are plain r²SCAN's. The spectrum is of independent electrons on a finer mesh, with the empty bands raised by HSE06's shift. Tauc's line is fitted where α is 100,000 to 400,000 per cm. The index is at 1550 nm, from that spectrum alone. The index leaves out the defects' absorption, below the Tauc gap or under 0.25 eV in r²SCAN. A nearly gapless cell's index can be a fifth from the others'.", "check_against_measurements": {"summary": "Against measurements on chalcogenide films and glasses, this method's mean error, and its root-mean-square error in a change, were: density 3% low and 4% (32 cases, and 1 with no value); Young's modulus 14% low and 20% (32 cases); index 7% high and 11% (18 cases); dielectric constant κ 4% high and 24% (8 cases, and 2 with no value); Tauc gap 22% low and 29% (27 cases). Over amorphous materials of all sorts, they were 1% high and 2% for 50 bond lengths, and 1% high and 13% for 53 coordination numbers. Between like materials the Tauc gap did no better than predicting no change. There were too few cases to judge dielectric constant κ. No formation energy or thermal conductivity was compared.", "properties": {"density": {"bar": "met", "least_change_taken_as_resolved": "10%"}, "Young's modulus": {"bar": "missed, with an error in a change of 20%, against a bar of 13% and 44% for predicting no change", "least_change_taken_as_resolved": "22%"}, "refractive index": {"bar": "missed, with an error in a change of 11%, against a bar of 3.5% and 22% for predicting no change", "least_change_taken_as_resolved": "13%"}, "mean bond length": {"bar": "missed, with an error in a change of 2.7% among films, against a bar of 2% and 22% for predicting no change", "least_change_taken_as_resolved": "4%"}, "mean coordination number": {"bar": "missed, with an error in a change of 13% (15% among films), against a bar of 10% and 69% for predicting no change", "least_change_taken_as_resolved": "17%"}}, "failed": {"Tauc gap, between like materials": "an error in a change of 29%, against a bar of 9% and 24% for predicting no change"}}, "remarks": ["Tauc's line is fitted to the cells' mean r²SCAN spectrum of independent electrons, raised by that much, where α is 100,000 to 400,000 cm⁻¹."], "density_g_per_cm3": {"mean": 4.524, "standard_error": 0.02, "cells": 6}, "youngs_modulus_gpa": {"mean": 17.05, "standard_error": 0.813, "cells": 6}, "refractive_index": {"mean": 2.704, "standard_error": 0.019, "cells": 4}, "static_dielectric_constant": {"mean": 11.186, "standard_error": 0.229, "cells": 4}, "tauc_gap_ev": {"mean": 1.573, "standard_error": 0.049, "cells": 4}, "mean_coordination": {"mean": 2.61, "standard_error": 0.009, "cells": 6}, "mean_bond_length_angstrom": {"mean": 2.453, "standard_error": 0.003, "cells": 6}, "formation_energy_ev_per_atom": {"mean": -0.184, "standard_error": 0.003, "cells": 6}, "reuss_lower_bound_on_youngs_modulus_gpa": 15.133, "neighbours": {"Ge": {"Ge": {"number": 0.027, "median_distance_angstrom": 2.501}, "Sb": {"number": 0.02, "median_distance_angstrom": 2.717}, "Se": {"number": 3.72, "median_distance_angstrom": 2.382}, "Te": {"number": 0.18, "median_distance_angstrom": 2.62}}, "Sb": {"Ge": {"number": 0.056, "median_distance_angstrom": 2.717}, "Sb": {"number": 0.037, "median_distance_angstrom": 2.956}, "Se": {"number": 2.833, "median_distance_angstrom": 2.635}, "Te": {"number": 0.167, "median_distance_angstrom": 2.842}}, "Se": {"Ge": {"number": 1.525, "median_distance_angstrom": 2.382}, "Sb": {"number": 0.418, "median_distance_angstrom": 2.635}, "Se": {"number": 0.044, "median_distance_angstrom": 2.35}, "Te": {"number": 0.049, "median_distance_angstrom": 2.562}}, "Te": {"Ge": {"number": 0.9, "median_distance_angstrom": 2.62}, "Sb": {"number": 0.3, "median_distance_angstrom": 2.842}, "Se": {"number": 0.6, "median_distance_angstrom": 2.562}, "Te": {"number": 0.267, "median_distance_angstrom": 2.737}}}, "spectrum": {"note": "Near and below the gap it includes the defect states that so fast a quench leaves.", "photon_energy_ev": [0.6, 1.1, 1.6, 2.1, 2.6, 3.1, 3.6, 4.1, 4.6], "epsilon_2": [0.0, 0.0, 0.861, 2.037, 3.974, 6.219, 7.189, 7.656, 7.859]}, "notes_on_the_results": {"remarks": ["HSE06's highest filled and lowest empty levels at Γ, which may be a defect's, lie 1.36, 1.53, 1.25, 1.37 eV apart in the cells. It puts the six levels on each side of the gap 0.51 eV further apart, on average, than r²SCAN does.", "The cells' own indices are 2.740, 2.667, 2.674, 2.733, and those cells' mean density is 4.507 g/cm³."]}, "run_times": ["melt and quench on a learned NEP in LAMMPS, and an anneal on PET-MAD-S 1.6, 6 runs (98 to 102 atoms): 787 to 968 s each on 4 vCPUs (AMD EPYC, Intel Xeon).", "r²SCAN+rVV10 relaxation in VASP, 6 runs (98 to 102 atoms): 492 to 1,475 s each on 16 vCPUs (AMD EPYC, Intel Xeon).", "r²SCAN response to a field in VASP, 4 runs (98 to 102 atoms): 1,238 to 4,480 s each on 16 vCPUs (AMD EPYC, Intel Xeon).", "r²SCAN+rVV10 force constants in VASP, 4 runs (98 to 102 atoms): 678 to 826 s each on 16 vCPUs (AMD EPYC).", "r²SCAN+rVV10 elastic constants in VASP, 6 runs (98 to 102 atoms): 707 to 1,799 s each on 16 vCPUs (AMD EPYC, Intel Xeon).", "HSE06 levels in VASP, 4 runs (98 to 102 atoms): 159 to 400 s each on 16 vCPUs (AMD EPYC, Intel Xeon).", "r²SCAN optical spectrum in VASP, 4 runs (98 to 102 atoms): 576 to 636 s each on 16 vCPUs (AMD EPYC)."]}